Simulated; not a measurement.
{"formula": "Ca2NiRh3Si4", "space_group": "P-4m2", "property": "Bader charges", "method": {"name": "r²SCAN, with Bader's analysis of the density", "program": "our DFT code", "known_error": "In our tests on over 100 crystals, our DFT code's and VASP's mean charges of an element differed by 0.01 e in the median, and by about 0.3 e at most, in perchlorates, where our DFT code's match a calculation with all the electrons."}, "notes": ["Sites are numbered by element in the order of the structure's list, and are given only where an element's atoms differ by 0.05 e or more.", "A Bader charge is not an oxidation state: in a salt it's usually smaller, and in an alloy it also counts how the atoms share the space.", "Our own script averages the atoms' charges, and gives any maximum of the density on a bond between two like atoms of a non-metal or metalloid to those atoms.", "Electrons between the atoms, as in an electride, count as an atom's unless the density has a maximum there."], "caution": "The crystal's structure or ground state is in some doubt; see the notes after the results.", "structure": {"cell": {"a": 4.047, "c": 9.95}, "sites": [["Ca", "2g", 0, 0.5, 0.2491], ["Ni", "1a", 0, 0, 0], ["Rh", "1b", 0.5, 0.5, 0], ["Rh", "2g", 0, 0.5, 0.6303], ["Si", "1c", 0.5, 0.5, 0.5], ["Si", "1d", 0, 0, 0.5], ["Si", "2g", 0, 0.5, 0.8767]], "relaxed_in": "r²SCAN", "starting_structure": "a calculated one from the Alexandria database"}, "values": {"mean_charges_e": {"Ca": 1.41, "Ni": -0.37, "Rh": -1.43, "Si": 0.46}, "charges_of_unlike_sites_e": {"Rh1": -1.22, "Rh2": -1.53, "Si1": 0.66, "Si2": 0.67, "Si3": 0.25}, "mean_basin_volumes_Å3": {"Ca": 12.6, "Ni": 14.7, "Rh": 21.9, "Si": 14.4}}, "ground_state": {"method": "r²SCAN", "program": "our DFT code", "energy_above_hull_meV_per_atom": 108, "magnetic_order": "antiferromagnetic", "kind_of_order_is_decided_in_this_method": false}, "notes_on_the_results": {"notes": ["The remaining notes are on the crystal's structure and ground state.", "The magnetic order is undecided, since the lowest states are too close to rank with confidence. DFT often gives a metal weak moments that the real one lacks, so this one's may not be real."]}, "run_times": {"this_property": ["Our DFT code, r²SCAN single point with Bader charges (20 atoms, 288 k-points, spin-polarised): 48 s on 16 vCPUs (AMD EPYC)."]}}